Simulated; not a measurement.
{"formula": "ScAuGa", "space_group": "P-62m", "property": "Bader charges", "method": {"name": "r²SCAN, with Bader's analysis of the density", "program": "our DFT code", "known_error": "In our tests on over 100 crystals, our DFT code's and VASP's mean charges of an element differed by 0.01 e in the median, and by about 0.3 e at most, in perchlorates, where our DFT code's match a calculation with all the electrons."}, "notes": ["Sites are numbered by element in the order of the structure's list, and are given only where an element's atoms differ by 0.05 e or more.", "A Bader charge is not an oxidation state: in a salt it's usually smaller, and in an alloy it also counts how the atoms share the space.", "Our own script averages the atoms' charges, and gives any maximum of the density on a bond between two like atoms of a non-metal or metalloid to those atoms.", "Electrons between the atoms, as in an electride, count as an atom's unless the density has a maximum there.", "The values leave out spin–orbit coupling."], "caution": "The crystal's structure or ground state is in some doubt; see the notes after the results.", "structure": {"cell": {"a": 7.295, "c": 3.554}, "sites": [["Sc", "3f", 0.393, 0, 0], ["Au", "1a", 0, 0, 0], ["Au", "2d", "1/3", "2/3", 0.5], ["Ga", "3g", 0.728, 0, 0.5]], "relaxed_in": "r²SCAN", "starting_structure": "a calculated one from the Open Quantum Materials Database"}, "values": {"mean_charges_e": {"Sc": 1.64, "Au": -1.67, "Ga": 0.03}, "charges_of_unlike_sites_e": {"Au1": -1.47, "Au2": -1.77}, "mean_basin_volumes_Å3": {"Sc": 11.1, "Au": 26.2, "Ga": 17.3}}, "ground_state": {"method": "r²SCAN", "program": "our DFT code", "energy_above_hull_meV_per_atom": 10, "magnetic_order": "none"}, "notes_on_the_results": {"notes": ["The remaining notes are on the crystal's structure and ground state.", "The crystal lies 10 meV per atom above another structure of this formula, one built by analogy with a form of ScCuGa, in space group Imm2."]}, "run_times": {"this_property": ["Our DFT code, r²SCAN single point with Bader charges (9 atoms, 686 k-points): 69 s on 4 vCPUs (Intel Xeon)."]}}